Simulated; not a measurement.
{"formula": "CeNi", "space_group": "Cmcm", "property": "orbital make-up of the electronic states", "method": {"name": "r²SCAN, with Löwdin's projections of the states", "program": "our DFT code", "known_error": "In our tests on 61 crystals, our DFT code and VASP agreed within 0.05 eV on a centre and 1 point on a share nine times in ten, but another choice of orbitals often changes a share by 10 to 60% of itself, and typically moves a centre by 0.1 eV, or by 0.3 for an early metal's d and 0.7 for a metal's p."}, "notes": ["Our DFT code projects the states on free atoms' orbitals, made orthogonal by Löwdin's method, and our own script averages over energy, so counts and shares are approximate.", "A shell's centre is the mean energy of the middle 80% of its filled states, over all its element's atoms, and its marks are the means around their 10% and 90% points. Its count includes its share of the bonds, so a formally empty shell has one too.", "Energies are from the Fermi level, and states are counted down to −12 eV, or −17 for Ce 5d. A shell may have gaps between its marks, so its centre is a mean and needn't be a level. Weight in a distant band can pull a mark far out, and the centre too.", "Densities of states are of both spins, and are converged to about 5%, except beside narrow peaks and in dips. Those at the Fermi level are averaged over about 0.1 eV, so beside a steep edge they take in its tail.", "The rest of the states lies in shells that aren't named, such as most elements' outer s, or in no orbital, as between the atoms. Most metals' empty p shells aren't projected on, so their neighbours' counts and shares take in part of that weight.", "The d shell of Ce is wide enough to take in part of the neighbours' states, so its weight in the filled states and at the Fermi level can be too high.", "These states are calculated without spin–orbit coupling, which would split Ce 4f.", "The remaining notes are on the crystal's structure and ground state.", "A real form can lie above another if it is made at high pressure or temperature. DFT can also misrank two forms, as r²SCAN puts rutile above anatase, and hcp Co above bcc.", "r²SCAN leaves the 4f electron of trivalent Ce at the Fermi level, which can make an insulator a metal. A partly filled 4f shell has several states in r²SCAN, and a calculation can end in one that is up to 0.1 eV per atom above the lowest.", "r²SCAN can give a metal moments that are too large, or that the real one lacks, and can choose the wrong order."], "structure": {"cell": {"a": 3.581, "b": 11.029, "c": 4.151}, "sites": [["Ce", "4c", 0, 0.1361, 0.25], ["Ni", "4c", 0, 0.4233, 0.25]], "relaxed_in": "r²SCAN", "starting_structure": "a calculated one from the Materials Project"}, "values": {"filled_shells": {"Ce 5d": {"electrons_per_atom": 2.6, "centre_eV": -2.04, "lower_mark_eV": -3.7, "upper_mark_eV": -0.3}, "Ce 4f": {"electrons_per_atom": 1.1, "centre_eV": -0.59, "lower_mark_eV": -2.2, "upper_mark_eV": 0.0}, "Ni 3d": {"electrons_per_atom": 8.8, "centre_eV": -2.11, "lower_mark_eV": -2.9, "upper_mark_eV": -1.4}}, "states_at_the_fermi_level_per_eV_per_atom": 1.93, "mean_states_per_eV_per_atom_in_ranges_from_the_fermi_level": {"−1.5 to 0 eV": 1.07, "−0.3 to 0 eV": 1.68, "0 to 0.3 eV": 1.69, "0 to 1.5 eV": 4.33}, "shares_at_the_fermi_level_percent": {"Ce 4f": 65, "Ce 5d": 20, "Ni 3d": 7, "the rest": 8}, "states_at_the_fermi_level_per_eV_per_atom_of_its_element": {"Ce 5d": 0.78, "Ce 4f": 2.5, "Ni 3d": 0.28}}, "ground_state": {"method": "r²SCAN", "program": "our DFT code", "energy_above_hull_meV_per_atom": 123, "magnetic_order": "ferromagnetic"}, "notes_on_the_results": {"notes": ["Within 1.5 eV of the Fermi level the density of states, per eV and atom and averaged over about 0.1 eV, is highest (8.67) at +1.15 eV. Within 1.5 eV of the Fermi level it is lowest (0.35) at −0.95 eV.", "The remaining notes are on the crystal's structure and ground state.", "The crystal lies 123 meV per atom above another structure of this formula, one from Alexandria in space group Fd-3m."]}, "run_times": {"this_property": ["Our DFT code, r²SCAN single point with density of states (4 atoms, 900 k-points, 5,776-point k-mesh for the density of states, spin-polarised): 26 s on 16 vCPUs (AMD EPYC)."]}}